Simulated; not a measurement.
{"formula": "Cu2MnIn", "space_group": "Fm-3m", "property": "Bader charges", "method": {"name": "r²SCAN, with Bader's analysis of the density", "program": "our DFT code", "known_error": "In our tests on over 100 crystals, our DFT code's and VASP's mean charges of an element differed by 0.01 e in the median, and by about 0.3 e at most, in perchlorates, where our DFT code's match a calculation with all the electrons."}, "notes": ["A Bader charge is not an oxidation state: in a salt it's usually smaller, and in an alloy it also counts how the atoms share the space.", "Our own script averages the atoms' charges, and gives any maximum of the density on a bond between two like atoms of a non-metal or metalloid to those atoms.", "Electrons between the atoms, as in an electride, count as an atom's unless the density has a maximum there.", "The remaining notes are on the crystal's structure and ground state.", "r²SCAN can give a metal moments that are too large, or that the real one lacks, and can choose the wrong order."], "structure": {"cell": {"a": 6.171}, "sites": [["Cu", "8c", 0.25, 0.25, 0.25], ["Mn", "4a", 0, 0, 0], ["In", "4b", 0.5, 0.5, 0.5]], "relaxed_in": "r²SCAN", "starting_structure": "a measured one from the Crystallography Open Database"}, "values": {"mean_charges_e": {"Cu": -0.39, "Mn": 0.62, "In": 0.15}, "mean_basin_volumes_Å3": {"Cu": 14.3, "Mn": 12.6, "In": 17.4}}, "ground_state": {"method": "r²SCAN", "program": "our DFT code", "energy_above_hull_meV_per_atom": 25, "magnetic_order": "ferromagnetic"}, "run_times": {"this_property": ["Our DFT code, r²SCAN single point with Bader charges (4 atoms, 15×15×15 k-mesh, spin-polarised): 28 s on 4 vCPUs (AMD EPYC)."]}}